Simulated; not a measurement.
{"formula": "Cu2Mn(AsO4)2", "space_group": "P-1", "property": "band gap", "method": {"name": "HSE06, without phonons or spin–orbit coupling", "program": "dft", "known_error": "In our tests on 44 magnetic insulators of 3d metals, HSE06 missed the measured gap, mostly an edge of absorption, by 0.7 eV on average, and was usually too wide."}, "notes": ["Whether the gap is direct is judged in the zone of the magnetic cell, which is twice as large as the crystal's primitive cell and folds its bands.", "Excitations within a partly filled d shell can absorb light far below this gap.", "The remaining notes are on the crystal's structure and ground state.", "r²SCAN binds monovalent Cu in oxides too weakly against divalent Cu and the metal, by about 0.1 eV for each Cu atom in our test against measurement. So it makes Cu₂O unstable against CuO and Cu, though the real one is stable.", "r²SCAN+U can choose the wrong magnetic order, or give one to a crystal that really has none."], "caution": "The crystal's structure or ground state is in some doubt; see the notes after the results.", "structure": {"cell": {"a": 5.432, "b": 5.225, "c": 6.318, "alpha": 77.08, "beta": 90.7, "gamma": 64.61}, "sites": [["Cu", "2i", 0.2898, 0.2472, 0.2964], ["Mn", "1a", 0, 0, 0], ["As", "2i", 0.3356, 0.4037, 0.778], ["O", "2i", 0.0943, 0.7528, 0.7043], ["O", "2i", 0.2492, 0.2195, 0.0018], ["O", "2i", 0.3475, 0.6118, 0.1784], ["O", "2i", 0.3592, 0.1948, 0.6022]], "relaxed_in": "r²SCAN+U (U = 1.7 eV on Mn)", "starting_structure": "a calculated one from the Open Quantum Materials Database"}, "values": {"band_gap_eV": 2.76, "gap_type": "direct", "least_direct_gap_eV": 2.76, "sizes_of_the_largest_moments_within_atomic_spheres_μB": {"Mn": 4.23, "Cu": 0.76}}, "ground_state": {"method": "r²SCAN+U", "program": "dft", "energy_above_hull_meV_per_atom": 32, "band_gap_eV": 1.03, "magnetic_order": "antiferromagnetic"}, "notes_on_the_results": {"notes": ["The remaining notes are on the crystal's structure and ground state.", "The crystal's relaxation moved far from the starting structure.", "Another structure of this formula, one from OQMD in space group P1, lies 6 meV per atom below the crystal."]}, "run_times": {"this_property": ["HSE06 single point with band energies (26 atoms, 24 k-points, bands at 5 k-points, spin-polarised): 60 s on 16 vCPUs (AMD EPYC)."]}}